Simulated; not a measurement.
{"molecule": "GaMe(NH2)", "what": "The cross section and rate for the ionisation of amido(methyl)gallium by electrons, with its polarisability, in the gas", "formula": "CH5GaN", "ligands": {"Me": "methyl", "NH2": "amido"}, "about": "Each species is calculated as one molecule in vacuum, in its lowest form found. Molecules are chosen to fill series, and some have never been made.", "series": ["The ions of MMe(NH2), in the gas", "The ions of Ga(NH2)X, in the gas", "The ions of GaMeX, in the gas", "The ions of GaMeₙ(NH2), in the gas", "The ions of GaMe₂₋ₙ(NH2)ₙ, in the gas", "The ions of GaMe(NH2)ₙ, in the gas"], "method": {"structure": "The lowest form found of the neutral, a doublet, from starts that the learned potential OrbMol-v2 proposed. It was relaxed in ωB97X-D3(BJ), in PySCF.", "cross_section": "The binary-encounter-Bethe (BEB) model of Kim and Rudd (Phys. Rev. A 50, 3954), a formula with no fitted constant, on the binding and kinetic energies of Hartree–Fock orbitals from PySCF 2.15.1. Those are in def2-TZVP. The level with the largest share (99%) of the orbital that ωB97X-D3(BJ)'s ion lacks is moved to ωB97M-V's vertical ionisation energy, as is any that lies above that, and the others keep Hartree–Fock's energies, which are often too deep. The rates depend strongly on those levels, so they're rougher than the peak. It's the total over all the ions that a collision gives, but leaves out excitation followed by autoionisation. Orbitals of like energies are listed together. Atoms beyond Ne have that basis uncontracted, and SBKJC core potentials, after Huo and Kim (Chem. Phys. Lett. 319, 576). Ionisation from those cores is left out.", "on_G₀W₀'s_levels": "The same sum, on ωB97X-D3(BJ)'s orbitals in that basis, with their binding energies from PySCF's G₀W₀ (density-fitted, by analytic continuation), and with no level moved. Each estimates a band of the photoelectron spectrum, without spin–orbit coupling, though beyond about 20 eV a real band often breaks up into satellites. Levels that DFT puts deeper than 40 eV only keep DFT's energies, and are marked so. A level's make-up is Löwdin's, in the free atoms' orbitals. Each spin has levels of its own, which only roughly stand for the ion's multiplets.", "dipole_and_polarisability": "ωB97M-V without its VV10 term, in PySCF, with all electrons in x2c-TZVPPall and diffuse functions. The polarisability is the electronic part alone, from the dipole in small static fields."}, "checks_against_measurements": ["On 13 measured peak cross sections of main-group molecules (etchants, CO2 and halides of Si, Ga, Ge and Sn), BEB on Hartree–Fock's levels is off by a mean of 1.54 Å² (20.6%), and it misses the limits that were set beforehand (20% in values, 50% in their differences, and 85% of those with the right sign). Its mean signed error is -9.8%, and its largest is 3.71 Å². Its differences between related molecules are 38% off, and 10 of the 11 that are clearly not zero have the right sign. On those 13, BEB on G₀W₀'s levels is off by 22.7%, and misses the limits too. On 7 more (alcohols, oxides of nitrogen and C2H2), which are too few to judge, the two are off by 12.5% and 20.6%, or 16.1% and 19.5% with a rough value for SiMe4.", "The rates, and the cross sections away from the peak, aren't checked.", "On 240 measured photoelectron bands up to 20 eV, of 50 small closed-shell molecules with no metal (matched in order), G₀W₀ is off by a mean of 0.24 eV (1.6%) and at most 1.0 eV, which passes the limit of 3% that was set beforehand. On 58 measured first bands of closed shells, many with heavy atoms, G₀W₀ is off by a mean of 0.15 eV (1.3%) and at most 0.5 eV, which passes the limit of 3% that was set beforehand. Radicals' aren't checked.", "On 16 measured polarisabilities (of hydrides, halides, three metallocenes and OsO4), ωB97M-V is off by a mean of 0.31 Å³ (3.6%), which passes the limit of 6% that was set beforehand, as do its trends. It had no case like this one, so this counts as unchecked."], "vertical_ionisation_energy_eV": {"ωB97M-V": 7.46, "PBE0-D3(BJ)": 7.5, "r²SCAN-D4": 7.59, "B2GP-PLYP-D3(BJ)": 7.45, "CCSD(T)": 7.47}, "Hartree–Fock_orbitals_[binding_eV,kinetic_eV,electrons]": [[7.9, 24.7, 1, "moved to the ionisation energy"], [10.4, 39.8, 2], [11.1, 34.5, 1], [12.1, 37.1, 1], [14.8, 26.5, 4], [15.5, 35.9, 1], [16.2, 34.6, 1], [17.1, 35.9, 2], [25.0, 37.4, 2], [29.3, 104.7, 2], [31.4, 350.1, 8], [31.8, 295.2, 2], [122.5, 166.7, 6], [178.5, 88.6, 2], [304.9, 435.9, 2], [422.3, 601.9, 2]], "BEB_cross_section_Å²": {"8 eV": 0.0831, "10 eV": 0.401, "12 eV": 0.886, "15 eV": 1.79, "20 eV": 3.7, "30 eV": 6.27, "50 eV": 8.37, "70 eV": 8.8, "100 eV": 8.56, "200 eV": 6.9, "500 eV": 4.23, "1000 eV": 2.65}, "its_peak": {"eV": 73, "Å²": 8.8}, "BEB_rate_coefficient_for_Maxwellian_electrons_m³_per_s": {"kT = 2 eV": {"value": 5.1e-16, "with_the_methods'_highest_and_lowest_ionisation_energies": [4.8e-16, 5.1e-16]}, "kT = 3 eV": {"value": 2.9e-15, "with_the_methods'_highest_and_lowest_ionisation_energies": [2.8e-15, 2.9e-15]}, "kT = 5 eV": {"value": 1.5e-14, "with_the_methods'_highest_and_lowest_ionisation_energies": [1.5e-14, 1.5e-14]}, "kT = 10 eV": {"value": 6.7e-14, "with_the_methods'_highest_and_lowest_ionisation_energies": [6.6e-14, 6.7e-14]}}, "on_G₀W₀'s_levels": {"G₀W₀_levels_[binding_eV,kinetic_eV,electrons,make-up]": [[7.5, 28.0, 1, "43% Ga 4p, 28% Ga 4s"], [9.6, 41.4, 2, "90% N 2p"], [10.7, 39.4, 1, "50% C 2p"], [11.4, 41.9, 1, "47% C 2p, 23% N 2p"], [14.1, 27.3, 4, "57% C 2p, 37% H 1s"], [14.5, 36.9, 1, "50% N 2p, 24% Ga 4s"], [15.0, 35.5, 1, "47% N 2p, 30% Ga 4s"], [16.1, 37.7, 2, "64% N 2p, 32% H 1s"], [22.1, 50.6, 2, "48% C 2s, 38% H 1s"], [25.1, 284.4, 2, "75% Ga 3d"], [25.7, 348.4, 8, "98% Ga 3d"], [26.4, 115.6, 2, "49% N 2s, 24% Ga 3d"], [104.6, 165.6, 6, "100% Ga 3p", "DFT's"], [155.5, 87.9, 2, "99% Ga 3s", "DFT's"], [279.1, 435.5, 2, "99% C 1s", "DFT's"], [391.2, 601.4, 2, "100% N 1s", "DFT's"]], "BEB_cross_section_Å²": {"8 eV": 0.0632, "10 eV": 0.403, "12 eV": 1.0, "15 eV": 2.05, "20 eV": 4.15, "30 eV": 6.93, "50 eV": 9.16, "70 eV": 9.61, "100 eV": 9.34, "200 eV": 7.58, "500 eV": 4.68, "1000 eV": 2.94}, "its_peak": {"eV": 72, "Å²": 9.61}, "BEB_rate_coefficient_for_Maxwellian_electrons_m³_per_s": {"kT = 2 eV": 5.4e-16, "kT = 3 eV": 3.2e-15, "kT = 5 eV": 1.7e-14, "kT = 10 eV": 7.4e-14}, "agreement": "Its first level, at 7.54 eV, is 1% above ωB97M-V's vertical ionisation energy. Its peak is 9% above that on Hartree–Fock's levels, and its rate at kT = 3 eV is 10% above theirs."}, "in_ωB97M-V": {"dipole_moment_D": 0.49, "mean_polarisability_Å³": 9.01}, "atoms_in_ωB97X-D3(BJ)_Å": "Ga 0.000 0.000 0.000; C 0.472 1.589 -1.107; H 0.823 2.395 -0.457; H 1.259 1.333 -1.819; H -0.399 1.932 -1.669; N 0.238 0.143 1.812; H 0.589 0.973 2.266; H 0.037 -0.587 2.475", "run_times": ["ωB97X-D3(BJ) relaxations of a neutral species, with its vibrations, and its single points in four functionals and with spin–orbit coupling, and its ions at that structure, its Hartree–Fock orbitals and its dipole in small fields, in PySCF (8 atoms): 321 s on 4 vCPUs (AMD EPYC).", "ωB97X-D3(BJ) single points of a neutral and its cation, with the neutral's Hartree–Fock orbitals and G0W0 levels, in PySCF (8 atoms): 49 s on 4 vCPUs (AMD EPYC)."]}